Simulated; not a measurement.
{"series": "CH2C(CH2)CHO* → CH2C(CH2)CO* + H*, on the clean faces of conductors", "what_changes": "the face", "about": "These values are gathered from the members' own records, and the series may have further members that aren't given here. A pair of members is compared in the methods that have both. The methods disagree on it if two put it in opposite orders, each by more than any stated margin, and it's otherwise too close to tell if one is within that margin. Signs are counted likewise. A percentage is null where the mean size is within the margin. Agreement between methods doesn't show that they're right.", "quantities": [{"quantity": "the reaction's energy, in eV", "methods_and_checks": ["Plane-wave PAW DFT. rev-vdW-DF2 made the structures and vibrations, from starts that learned potentials proposed, and r²SCAN+rVV10, optB88-vdW and RPBE are single points on those structures. optB88-vdW is close kin to rev-vdW-DF2, so their agreement shows little, and RPBE has no dispersion, so it binds large fragments too weakly. A star marks what is adsorbed. Each fragment is alone in its cell on a clean face, where a film that grows is crowded and rough. Energies are electronic, with no zero-point energy unless they say so. Against 9 binding energies of H, O and small molecules on Ru, Rh and Ir, derived from measurements, the mean absolute error was 0.33 eV (29% of the mean size) in rev-vdW-DF2, 0.49 (43%) in r²SCAN+rVV10, 0.33 (29%) in optB88-vdW and 0.29 (25%) in RPBE. In rev-vdW-DF2, all of them were too strong. RPBE's error is mostly that of NH₃ and two alkanes, which it binds too weakly or not at all. In rev-vdW-DF2, 7 differences between them of over 0.2 eV (0.61 on average) were 25% off, and 100% had the right sign. So rev-vdW-DF2 missed our pass mark (0.2 eV and 25%, with differences under 50% off and 85% right in sign). Trends between faces are barely tested. No measured case had a halogen, a precursor or a large ligand, or was on Mo or a compound."], "members": [{"member": "Ru(0001)", "rev-vdW-DF2": -0.18, "r²SCAN+rVV10": -0.25, "optB88-vdW": -0.09, "RPBE": -0.2}, {"member": "Ru(10-11)", "rev-vdW-DF2": -0.17, "r²SCAN+rVV10": -0.23, "optB88-vdW": -0.11, "RPBE": -0.15}], "agreement": {"margin": 0.05, "all methods but RPBE": {"on_each_member's_sign": {"agree": 2, "disagree": 0}, "on_each_pair's_order": {"agree": 0, "disagree": 0, "too_close_to_tell": 1}}, "all methods": {"on_each_member's_sign": {"agree": 2, "disagree": 0}, "on_each_pair's_order": {"agree": 0, "disagree": 0, "too_close_to_tell": 1}}, "r²SCAN+rVV10 against rev-vdW-DF2": {"on_each_member's_sign": {"agree": 2, "disagree": 0}, "on_each_pair's_order": {"agree": 0, "disagree": 0, "too_close_to_tell": 1}, "mean_difference": -0.065, "mean_absolute_difference_as_percent_of_the_mean_size": 37.1, "mean_absolute_difference_in_changes_between_members_as_percent_of_their_mean_size": null}, "optB88-vdW against rev-vdW-DF2": {"on_each_member's_sign": {"agree": 2, "disagree": 0}, "on_each_pair's_order": {"agree": 0, "disagree": 0, "too_close_to_tell": 1}, "mean_difference": 0.075, "mean_absolute_difference_as_percent_of_the_mean_size": 42.9, "mean_absolute_difference_in_changes_between_members_as_percent_of_their_mean_size": null}, "RPBE against rev-vdW-DF2": {"on_each_member's_sign": {"agree": 2, "disagree": 0}, "on_each_pair's_order": {"agree": 0, "disagree": 0, "too_close_to_tell": 1}, "mean_difference": 0.0, "mean_absolute_difference_as_percent_of_the_mean_size": 11.4, "mean_absolute_difference_in_changes_between_members_as_percent_of_their_mean_size": null}}}, {"quantity": "the barrier, as the rise from the reactants to the highest of them, the top and the products, in eV", "methods_and_checks": ["Plane-wave PAW DFT. rev-vdW-DF2 made the structures and vibrations, from starts that learned potentials proposed, and r²SCAN+rVV10, optB88-vdW and RPBE are single points on those structures. optB88-vdW is close kin to rev-vdW-DF2, so their agreement shows little, and RPBE has no dispersion, so it binds large fragments too weakly. A star marks what is adsorbed. Each fragment is alone in its cell on a clean face, where a film that grows is crowded and rough. Energies are electronic, with no zero-point energy unless they say so. Against 15 barriers of small molecules on Ru, Rh, Ir and NiAl, derived from measurements (three are those of functionals that match molecular beams, one of them RPBE), the mean absolute error was 0.41 eV (46% of the mean size) in rev-vdW-DF2, 0.50 (55%) in r²SCAN+rVV10, 0.35 (39%) in optB88-vdW and 0.16 (18%) in RPBE. On average rev-vdW-DF2 put the 7 from the gas 0.56 eV (77%) too low, the 5 splittings on the surface 0.29 eV (31%) too low and the 3 recombinations 0.28 eV (22%) too high. In rev-vdW-DF2, 29 differences between them of over 0.2 eV (0.87 on average) were 58% off, and 86% had the right sign. So rev-vdW-DF2 missed our pass mark (0.2 eV and 25%, with differences under 50% off and 85% right in sign). RPBE met it. Trends between faces are barely tested. No measured case had a halogen, a precursor or a large ligand, or was on Mo or a silicide."], "members": [{"member": "Ru(0001)", "rev-vdW-DF2": 0.33, "r²SCAN+rVV10": 0.27, "optB88-vdW": 0.41, "RPBE": 0.31}, {"member": "Ru(10-11)", "rev-vdW-DF2": 0.49, "r²SCAN+rVV10": 0.48, "optB88-vdW": 0.5, "RPBE": 0.44}], "agreement": {"margin": 0.05, "all methods but RPBE": {"on_each_member's_sign": {"agree": 2, "disagree": 0}, "on_each_pair's_order": {"agree": 1, "disagree": 0}}, "all methods": {"on_each_member's_sign": {"agree": 2, "disagree": 0}, "on_each_pair's_order": {"agree": 1, "disagree": 0}}, "r²SCAN+rVV10 against rev-vdW-DF2": {"on_each_member's_sign": {"agree": 2, "disagree": 0}, "on_each_pair's_order": {"agree": 1, "disagree": 0}, "mean_difference": -0.035, "mean_absolute_difference_as_percent_of_the_mean_size": 8.5, "mean_absolute_difference_in_changes_between_members_as_percent_of_their_mean_size": 31.2}, "optB88-vdW against rev-vdW-DF2": {"on_each_member's_sign": {"agree": 2, "disagree": 0}, "on_each_pair's_order": {"agree": 1, "disagree": 0}, "mean_difference": 0.045, "mean_absolute_difference_as_percent_of_the_mean_size": 11.0, "mean_absolute_difference_in_changes_between_members_as_percent_of_their_mean_size": 43.7}, "RPBE against rev-vdW-DF2": {"on_each_member's_sign": {"agree": 2, "disagree": 0}, "on_each_pair's_order": {"agree": 1, "disagree": 0}, "mean_difference": -0.035, "mean_absolute_difference_as_percent_of_the_mean_size": 8.5, "mean_absolute_difference_in_changes_between_members_as_percent_of_their_mean_size": 18.7}}}]}